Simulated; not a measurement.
{"formula": "NaHg2GaCl4", "space_group": "P1", "property": "spin–orbit splittings at the band edges", "method": {"name": "r²SCAN with spin–orbit coupling", "program": "dft", "known_error": "In our tests on 11 semiconductors with no atom heavier than tellurium, r²SCAN's split-off energies were typically 5% under the measured ones (in Carrier and Wei, arXiv:cond-mat/0403409), while its gaps are usually too narrow, and its spin splittings have had only one test against measurement (Sakano et al., arXiv:1205.3005)."}, "notes": ["The bands, and so the gap, were made self-consistent with spin–orbit coupling, with no atom moved.", "Coordinates of k are in the reciprocal axes of the conventional cell.", "The remaining notes are on the crystal's structure and ground state.", "The gap of a halide in r²SCAN+rVV10 is typically 25 to 35% too narrow, by our tests.", "With spin–orbit coupling a gap in r²SCAN+rVV10 is usually too narrow, so it needn't be nearer the real one than the gap without."], "values": {"r²SCAN_gap_without_the_coupling_eV": 2.73, "r²SCAN_gap_with_the_coupling_eV": 2.59, "valence_top_at": "near k = (0.01, 0.06, −0.23)", "conduction_bottom_at": "near k = (0.25, −0.37, 0.04)", "valence_spin_splitting_meV": 4, "conduction_spin_splitting_meV": 59}, "structure": {"cell": {"a": 6.21, "b": 6.556, "c": 6.572, "alpha": 69.78, "beta": 79.59, "gamma": 62.24}, "sites": [["Na", "1a", 0, 0, 0], ["Hg", "1a", 0.617, 0.4826, 0.715], ["Hg", "1a", 1.0063, 0.6944, 0.7173], ["Ga", "1a", 0.3124, 0.2135, 0.3537], ["Cl", "1a", 0.3469, 0.089, 0.7071], ["Cl", "1a", 0.3368, 0.5572, 0.2354], ["Cl", "1a", 0.607, 0.9367, 0.2238], ["Cl", "1a", 0.9669, 0.2632, 0.263]], "relaxed_in": "r²SCAN+rVV10", "starting_structure": "a calculated one from the Alexandria database"}, "ground_state": {"method": "r²SCAN+rVV10", "program": "dft", "energy_above_hull_meV_per_atom": 102, "magnetic_order": "none"}, "notes_on_the_results": {"notes": ["Without the coupling, neither edge is a threefold level that lies clear of the other bands, so no split-off energy is given.", "Spins at the valence edge: the band's two branches lie 3.9 meV apart. The edge is a valley away from the k-points at which time reversal makes them meet, so it has no linear coefficient.", "Spins at the conduction edge: the band's two branches lie 59 meV apart, with their spins roughly along [1 −2 0]. The edge is a valley away from the k-points at which time reversal makes them meet, so it has no linear coefficient. Of such points the band comes nearest to the edge at Γ, 263 meV higher, near which its branches part by 2αk, with α of 0.36 eV Å roughly along [0 1 0] and next to nothing across it."]}, "run_times": {"this_property": ["r²SCAN single point (8 atoms, 48 k-points): 18 s on 4 vCPUs (Intel Xeon).", "r²SCAN single point (8 atoms, 210 k-points): 12 s on 16 vCPUs (Intel Xeon).", "r²SCAN single point with band energies (8 atoms, 48 k-points, bands at 197 k-points): 15 s on 16 vCPUs (Intel Xeon).", "r²SCAN single point with band energies, 2 runs (8 atoms, 48 k-points): 19 s (bands at 15 k-points) and 23 s (bands at 31 k-points) on 4 vCPUs (Intel Xeon).", "r²SCAN+SOC single point with band energies (8 atoms, 48 k-points, with a search for the band edges over many further k-points): 30 s on 16 vCPUs (Intel Xeon).", "Together these used 19 vCPU-minutes."]}}